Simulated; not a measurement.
{"formula": "ScTiCu4Ga2", "space_group": "P4/mmm", "property": "optical response and colour of a metal", "method": {"name": "r²SCAN", "program": "dft", "known_error": "In our tests on 21 metals, its reflectance near 633 nm missed the measured one by 4 percentage points in the median, but by 19 to 28 in copper, TiN and AuAl₂, and in an earlier test by 38 in VN."}, "notes": ["The spectrum is that of independent particles, without local fields or spin–orbit coupling. The free electrons' damping isn't calculated, but taken as 0.1 eV. The transitions between bands are smeared by 0.1 eV, and their lifetimes, which would smooth peaks and dips, are left out.", "A reflectance is a flat surface's at normal incidence, and the colour is that of its mirror reflection in daylight. They and ε are means over polarisations. The film is free-standing and has that mean ε, and the sunlight is AM1.5G. The sphere is far smaller than the wavelength, and a value for a range is a mean over photon energy. The dip is the lowest clear local minimum from 390 to 750 nm, and its place is only rough.", "r²SCAN puts the filled d bands of Cu too high, so any transitions from them begin too low, in a true metal by some tenths of an eV.", "The lowest plasmon is taken as the first energy at which ε₁ rises through zero with an ε₂ under 2, or under 5 if that zero is sharp. The strongest peak of energy loss can lie far higher. Over 8 eV ε₁ often grazes zero, so the plasmon can be many eV wide, and another zero could have counted. Its energy hasn't been tested against measurement."], "structure": {"cell": {"a": 4.274, "c": 6.045}, "sites": [["Sc", "1a", 0, 0, 0], ["Ti", "1d", 0.5, 0.5, 0.5], ["Cu", "4i", 0, 0.5, 0.262], ["Ga", "1b", 0, 0, 0.5], ["Ga", "1c", 0.5, 0.5, 0]], "relaxed_in": "r²SCAN", "starting_structure": "a calculated one from the Open Quantum Materials Database"}, "values": {"unscreened_plasma_energy_of_free_electrons_eV": 4.32, "least_unscreened_plasma_energy_over_polarisations_eV": 4.26, "polarisation_of_plasmon_and_onset": "none, as they are those of the mean ε", "lowest_plasmon_eV": 14.77, "interband_onset_eV": null, "reflectance_percent": {"450 nm": 43, "550 nm": 38, "633 nm": 45, "650 nm": 47}, "permittivity_at_633_nm": {"ε1": 1.7, "ε2": 14}, "dip_in_reflectance": {"wavelength_nm": 530, "reflectance_percent": 37}, "interband_ε2": {"0.5 eV": 31, "0.75 eV": 21, "1 eV": 15, "1.25 eV": 20, "1.5 eV": 22, "2 eV": 13, "3 eV": 14, "5 eV": 12}, "colour_CIELAB": {"L*": 69, "a*": 7, "b*": -3, "C*": 7}, "sunlight_absorbed_by_an_opaque_piece_percent": 50, "daylight_through_a_10_nm_film_percent": 37, "width_of_hyperbolic_range_eV": 0.0, "absorption_of_a_small_sphere_in_water_um2_per_um3": {"400 to 700 nm": 13, "700 to 1350 nm": 6.6}, "mean_interband_ε2_from_800_to_2500_nm": 20}, "ground_state": {"method": "r²SCAN", "program": "dft", "energy_above_hull_meV_per_atom": 10, "magnetic_order": "none"}, "notes_on_the_results": {"notes": ["The free electrons' plasma energy is 4.32 eV (4.3 across c and 4.4 along c). The mean ε₁ first rises through zero at 1.03 eV, but with an ε₂ of 16 that is too damped to count as a plasmon. The lowest zero that is sharp, or has little loss, is the plasmon at 14.77 eV.", "Up to 8 eV, the mean ε₂ of the transitions between bands has local peaks of 22 at 1.4 eV and 18 at 3.7 eV. It is already over 1 at 0.3 eV, the lowest energy that is looked at, so no onset is given. A clear window, in which it stays under 1 just above the plasmon, is looked for only where the plasmon lies under 5 eV.", "Between 0.5 and 5 eV, a small sphere of it in water absorbs with its most prominent peak at 2.08 eV, where its cross-section for each volume is 14 μm² per μm³ and ε is 3.0 + 12i for the polarisation that absorbs most. By 5 eV that cross-section has risen further, to 43. The sphere's plasmon needs ε₁ near −3.5 and a small ε₂.", "From 4.18 eV to 4.48 eV, ε₁ is negative for one polarisation and positive for another, and that is the widest of several such stretches. But to count as hyperbolic it has to be larger in size than ε₂ in both, and no such range is 0.05 eV wide. Within that stretch it comes nearest at 4.36 eV, where ε is 0.61 + 15i across c and −2.7 + 17i along c."]}, "run_times": {"this_property": ["r²SCAN single point with independent-particle optics (8 atoms, 490 k-points, 245-point k-mesh for the optics, 109 bands, k·p interpolation between the k-points): 61 s on 4 vCPUs (AMD EPYC)."]}}